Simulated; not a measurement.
{"formula": "Li5Co3O8", "space_group": "P1", "property": "orbital make-up of the electronic states", "method": {"name": "r²SCAN+U (U = 2.3 eV on Co), with Löwdin's projections of the states", "program": "our DFT code", "known_error": "In our tests on eleven compounds of Cr to Ni, VASP's U, which acts on other orbitals than our DFT code's, gave the d states 1 to 9 points more of the valence edge, in one made the lowest empty state another band's, and moved the d states' centre up by up to 0.4 eV and the anion's p down by up to 0.6 in the five where those were compared, while another choice of orbitals often changes a share by 10 to 60% of itself."}, "notes": ["Our DFT code projects the states on free atoms' orbitals, made orthogonal by Löwdin's method, and our own script averages over energy, so counts and shares are approximate.", "A shell's centre is the mean energy of the middle 80% of its filled states, over all its element's atoms, and its marks are the means around their 10% and 90% points. Its count includes its share of the bonds, so a formally empty shell has one too.", "What a shell has below the lowest energy that is counted, as in the 2s bands of N, O and F, is left out, so its count can be short.", "Energies are from the valence-band top, and states are counted down to −12 eV. A shell may have gaps between its marks, so its centre is a mean and needn't be a level. Weight in a distant band can pull a mark far out, and the centre too.", "The U lowers the filled states of the shell that it acts on and raises the empty ones, so these figures depend on its size.", "The shares of the highest filled and the lowest empty state are means over any states that are degenerate with them. Those within 0.3 eV can differ, since a flatter band nearby can outweigh that state.", "The rest of the states lies in shells that aren't named, such as most elements' outer s, or in no orbital, as between the atoms. Most metals' empty p shells aren't projected on, so their neighbours' counts and shares take in part of that weight.", "The remaining notes are on the crystal's structure and ground state.", "The crystal's structure is within 0.1 Å of space group P-1.", "In our tests on oxides, the gap in r²SCAN with a U missed measured ones by 0.5 eV on average, and was about as often too wide as too narrow.", "r²SCAN+U can choose the wrong magnetic order, or give one to a crystal that really has none.", "With a U, an order of the d orbitals can distort a crystal far more than it really does."], "caution": "The crystal's structure or ground state is in some doubt; see the notes after the results.", "structure": {"cell": {"a": 4.852, "b": 4.936, "c": 5.618, "alpha": 73.03, "beta": 89.75, "gamma": 80.9}, "sites": [["Li", "1a", 0, 0, 0], ["Li", "1a", 0.009, 0.9885, 0.5148], ["Li", "1a", 0.2544, 0.4914, 0.8805], ["Li", "1a", 0.4884, 0.9967, 0.765], ["Li", "1a", 0.5001, 0.9996, 0.2501], ["Co", "1a", 0.2495, 0.4974, 0.3845], ["Co", "1a", 0.7488, 0.4953, 0.6343], ["Co", "1a", 0.7536, 0.4972, 0.1272], ["O", "1a", 0.1039, 0.2785, 0.204], ["O", "1a", 0.116, 0.2716, 0.672], ["O", "1a", 0.3839, 0.7176, 0.5582], ["O", "1a", 0.3888, 0.7152, 0.0911], ["O", "1a", 0.6188, 0.2792, 0.4336], ["O", "1a", 0.6428, 0.2661, 0.9433], ["O", "1a", 0.8511, 0.7202, 0.8315], ["O", "1a", 0.8853, 0.7175, 0.3268]], "relaxed_in": "r²SCAN+U (U = 2.3 eV on Co)", "starting_structure": "a calculated one from the Alexandria database"}, "values": {"filled_shells": {"Co 3d": {"electrons_per_atom": 7.0, "centre_eV": -3.1, "lower_mark_eV": -5.9, "upper_mark_eV": -0.6}, "O 2p": {"electrons_per_atom": 5.1, "centre_eV": -2.99, "lower_mark_eV": -5.6, "upper_mark_eV": -0.7}}, "shares_within_0.3_eV_of_the_valence_band_top_percent": {"O 2p": 57, "Co 3d": 41, "the rest": 2}, "shares_within_0.3_eV_of_the_conduction_band_bottom_percent": {"Co 3d": 76, "O 2p": 22, "the rest": 2}, "shares_of_the_highest_filled_state_percent": {"O 2p": 58, "Co 3d": 40, "the rest": 2}, "shares_of_the_lowest_empty_state_percent": {"Co 3d": 76, "O 2p": 21, "the rest": 2}}, "ground_state": {"method": "r²SCAN+U", "program": "our DFT code", "energy_above_hull_meV_per_atom": 7, "magnetic_order": "antiferromagnetic"}, "notes_on_the_results": {"notes": ["The remaining notes are on the crystal's structure and ground state.", "The crystal's relaxation began in space group P-1 with 16 atoms in the primitive cell, and didn't keep that symmetry.", "The electrons with a U may settle in several states, and this is the lowest that a search found in this cell."]}, "run_times": {"this_property": ["Our DFT code, r²SCAN+U single point with density of states (32 atoms, 90 k-points, 864-point k-mesh for the density of states, spin-polarised): 8.5 min on 16 vCPUs (Intel Xeon)."]}}